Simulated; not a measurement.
{"film": "amorphous InGaZnO₄ of low density (5.53 g/cm³)", "defect": "one H in an oxygen vacancy", "method": "Plane-wave PAW DFT in VASP 6.6.1, with the potentials In_d, Ga_d_GW, Zn, O and H, at 450 eV, in a periodic amorphous cell of about 72 metal atoms, made self-consistent at the one k-point (¼, ¼, ¼). Each run begins with a rough one in PBEsol, which in a charged cell gives a BRMIX warning, as it starts from neutral atoms. Every run is a single point at a structure that r²SCAN relaxed in our DFT code, in a cell that a learned potential had quenched. A defect's structure is a minimum from a search about one site. It needn't be the lowest there, nor its charge the stable one. The cell has one defect for about 100 O, and a uniform background cancels any charge. Its O are matched to the perfect film's by the least movement, which also names any vacant site, and a distance from the defect is from the nearest of that site and its H. r²SCAN and LAK are meta-GGAs, and HSE06 is a screened hybrid. A shift is a core electron's binding energy, as XPS sees it, less its element's mean in the perfect cell. An initial-state shift has no hole, and is that of the depth of r²SCAN's 1s level, for the metals too. A shift with the hole comes from the cost in total energy of taking an electron from one atom's O 1s, In 3d, Ga 2p or Zn 2p shell and out of the cell, while the valence electrons relax, without spin, and the atoms and the other core electrons are held. That cost less the 1s level's depth is set against its mean over eight O, or two atoms of that metal, drawn at random from the perfect cell, and the difference is added to the initial-state shift. A defect's cell is aligned with the perfect one on the levels of the half of the atoms that lie furthest from the defect. The atoms described are any hydroxyl's O, the nearest metal to any H on metal and, where electrons are trapped, the nearby metal or pair of metals whose spheres gain most s electrons in r²SCAN. Beside an H, those must also match the metals that hold the electrons in our DFT code. If that leaves no O or no metal, the most changed one is added, which is that within 4 Å whose 1s level the defect moves most, up or down. In, Ga and Zn count as bonded to O within 2.65, 2.35 and 2.5 Å, and to H within 2.45, 2.2 and 2.25, and H to O within 1.3.", "film's_making": "The film is modelled by 8 cubic, periodic and stoichiometric cells of 168 atoms, with no surface and no hydrogen of their own. A learned potential cooled each from a melt, at 10 K/ps from 1,900 to 700 K, in a swollen box that it then released, which left it less dense, with wider voids. r²SCAN relaxed the cells to zero pressure, though a cube keeps a shear stress of about 1 GPa, and aged them: it put a vacancy (neutral, and +2) or a proton at each O, or a hydride beside each metal atom, relaxed, undid that and relaxed again, and kept any form that was over 0.04 eV lower with no O–O or metal–metal bond. A wider search can still find lower ones. A sputtered or ALD film isn't made so, and its structure may differ.", "known_errors": "An initial-state shift can have the wrong sign beside a defect: in our first 450 or so defects, r²SCAN's hole added 0.4 to 1.0 eV at a hydroxyl, and took 0.3 to 1.0 eV from a metal with trapped electrons, 0.2 ± 0.1 from a hydride's metal and 0.1 ± 0.2 from an O beside a vacancy. Beside a charged defect that was alone, with no free carriers, the shifts would be roughly 0.2 eV higher for each positive charge and lower for each negative one, which can be 100% of them, and that isn't added. The few drawn atoms leave the zero of the shifts with a hole unsure by about 0.04 eV, or 8% of a shift of 0.5 eV. In five defects' cells, a cutoff of 600 eV or four k-points moved r²SCAN's shifts by at most 0.01 eV, or 2% of their mean size. Between gases, such shifts were within about 5% of those of PySCF with all electrons, though each metal had only two or three gases. No larger cell was tried, and no second code has repeated a film.", "lab_check": "Against hydroxyls' measured O 1s shifts in eight crystalline hydroxides and oxyhydroxides, r²SCAN's were 14% (0.16 eV) off on average, mostly too small, which passes our bar of 25%. LAK's and HSE06's were 12% off. In amorphous InGaZnO₄, ZnGa₂O₄ and ZnAl₂O₄, seven separations of O 1s from a metal's line, less the same in that metal's own oxide, were 92% (0.23 eV) off in r²SCAN, which misses that bar, though the sources themselves scatter by 0.1 to 0.3 eV. The shifts of metal–metal bonds in GaSe and InSe had the right sign and were 33% too small, but are too few for a test. No shift at a vacancy or a hydride was checked.", "series": "XPS shifts: single H atoms in oxygen vacancies in amorphous InGaZnO₄ of low density (5.53 g/cm³)", "cell": {"name": "cell 2, site 116", "atoms_with_no_defect": "In24 Ga24 Zn24 O96", "side_Å": 12.94, "film's_density_g/cm³": 5.53}, "charge": "−1", "hydrogen_is": "H on metal", "metals_about_the_vacant_site_in_the_perfect_film": "In2GaZn", "atoms_within_4_Å_of_the_defect_or_described_below,_by_their_numbers_in_this_cell,_xyz_in_Å": "the vacant site: -0.50 0.83 -0.61; H 167: 0.00 0.00 0.00; Zn 64: -1.44 -0.37 -0.92; In 10: 1.62 -0.73 -0.26; In 19: -1.60 1.98 -1.88; O 159: 0.50 -2.61 -0.29; O 88: -2.08 -1.64 0.52; O 107: 2.29 0.18 1.73; O 113: 0.54 2.83 1.18; O 121: 2.58 1.37 -0.70; O 112: 1.71 -0.63 -2.39; Ga 27: 2.10 1.93 1.06; O 80: -1.67 0.71 2.49; Ga 33: -0.77 -2.80 1.08; O 103: -1.41 4.02 -1.30; O 82: -2.44 -1.51 -2.14; Zn 71: 1.34 -1.03 2.96; Zn 69: -1.08 3.97 0.59; O 143: -0.61 2.37 -3.78; O 128: -0.18 -2.26 2.74; Zn 54: -3.10 -0.52 1.72; Ga 41: 2.69 0.92 -2.58; O 123: 3.35 -1.80 0.14", "about_this_form": ["Its H is bonded as at charge +1, and metals nearby trap the two further electrons. Except in Ga-rich films with no In, such forms nearly always lie over their site's form at +1 in HSE06, even with the Fermi level at the conduction edge.", "The film doesn't go back once this defect is undone, so its changes include a lasting rearrangement."], "atoms": [{"line": "O 1s of atom 80", "is": "the most changed O within 4 Å", "neighbours_(and_how_many_O_each_metal_has)": "Ga at 1.85 Å (4 O), Zn at 2.04 Å (5 O), In at 2.10 Å (6 O)", "from_the_defect_Å": 3.09, "in_the_perfect_film": "Ga at 1.83 Å (4 O), Ga at 2.03 Å (5 O), Zn at 2.23 Å (5 O), In at 2.24 Å (6 O)", "moved_from_there_Å": 0.23, "initial-state_shift_in_r²SCAN_eV": -0.98, "of_which_the_change_from_the_perfect_film_eV": -1.16, "shift_with_the_hole_eV": {"r²SCAN": -1.05, "LAK": -1.05, "HSE06": -1.07}}, {"line": "Zn 2p of atom 64", "is": "the nearest metal to an H on metal", "neighbours": "O at 1.95 and 2.02 Å; H at 1.75 Å; nearest metal In at 2.54 Å", "from_the_defect_Å": 1.55, "in_the_perfect_film": "O at 1.82, 1.82 and 2.06 Å; nearest metal In at 3.04 Å", "moved_from_there_Å": 0.37, "initial-state_shift_in_r²SCAN_eV": 0.92, "of_which_the_change_from_the_perfect_film_eV": -0.12, "shift_with_the_hole_eV": {"r²SCAN": 0.24, "LAK": 0.15, "HSE06": 0.2}}, {"line": "In 3d of atom 19", "is": "a metal with a share of the trapped electrons", "neighbours": "O at 2.14, 2.16 and 2.18 Å; nearest metal Zn at 2.54 Å", "from_the_defect_Å": 2.04, "in_the_perfect_film": "O at 2.16, 2.19, 2.21, 2.21, 2.23 and 2.32 Å; nearest metal Zn at 3.04 Å", "moved_from_there_Å": 2.17, "s_electrons_gained_in_r²SCAN": 0.29, "initial-state_shift_in_r²SCAN_eV": 0.03, "of_which_the_change_from_the_perfect_film_eV": -0.17, "shift_with_the_hole_eV": {"r²SCAN": -0.34, "LAK": -0.39, "HSE06": -0.38}}], "other_atoms_within_4_Å": {"columns": "the atom (and its neighbours), its distance from the defect in Å, its initial-state shift in r²SCAN, and the change in that from the perfect film, in eV", "rows": ["In 10 (5 O and 1 H, was 6 O) 1.80 -0.04 0.19", "O 159 (InGa2) 2.67 0.26 -0.12", "O 88 (InGaZn2) 2.70 0.16 -0.05", "O 107 (InGaZn2, was InGaZn) 2.87 0.13 0.34", "O 113 (InGaZn, was In2GaZn) 2.88 -0.38 -0.36", "O 121 (In2Ga2, was In3Ga) 3.01 0.12 0.19", "O 112 (In2Ga) 3.01 0.02 0.13", "Ga 27 (4 O) 3.04 0.21 0.27", "Ga 33 (4 O) 3.09 0.06 -0.10", "O 103 (InGaZn) 3.40 -0.15 0.10", "O 82 (InZn2) 3.40 -0.46 -0.52", "Zn 71 (4 O) 3.40 -0.18 0.14", "Zn 69 (4 O, was 5 O) 3.42 -0.09 0.37", "O 143 (InGaZn2) 3.52 0.15 0.10", "O 128 (Ga2Zn) 3.55 0.43 0.17", "Zn 54 (5 O) 3.58 -0.69 -0.15", "Ga 41 (4 O, was 5 O) 3.74 0.06 0.27", "O 123 (In2Zn) 3.81 -0.26 -0.26"]}, "initial-state_shifts_in_r²SCAN_of_the_cell's_95_O": {"mean_change_from_the_perfect_film_of_the_12_within_4_Å_eV": -0.12, "greatest_eV": {"here": 0.76, "at_the_same_sites_in_the_perfect_film": 0.8}, "number_over_+0.8_eV": {"here": 0, "at_the_same_sites_in_the_perfect_film": 1}}, "rough_addition_to_the_shifts_beside_the_defect_if_it_were_alone,_with_no_background_or_free_carriers,_as_a_point_charge_in_the_film's_calculated_static_permittivity_eV": -0.24, "mean_seconds_for_one_hole_on_16_vCPUs,_with_the_last_two_starting_from_r²SCAN's_orbitals": {"the start in PBEsol": 255, "r²SCAN": 467, "LAK": 517, "HSE06": 2889}, "run_times": ["r²SCAN ground state, with core levels and field gradients, in VASP, 2 runs (168 atoms): 585 to 1,280 s each on 16 vCPUs (AMD EPYC, Intel Xeon).", "single points with a core hole in r²SCAN, then LAK, then HSE06, in VASP, 3 runs (168 atoms): 3,542 to 5,143 s each on 16 vCPUs (AMD EPYC, Intel Xeon).", "LAK ground state, with core levels and field gradients, in VASP (168 atoms): 832 s on 16 vCPUs (Intel Xeon).", "HSE06 ground state, with core levels and field gradients, in VASP (168 atoms): 4,038 s on 16 vCPUs (Intel Xeon)."]}